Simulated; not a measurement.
{"formula": "LaNiPtGa2", "space_group": "P4/nmm", "property": "relaxed structure and formation energy", "method": {"name": "r²SCAN", "program": "dft", "known_error": "On alloys and other crystals with few anions or none in our tests, it missed measured formation enthalpies by 0.05 eV per atom and volumes by 1.5% on average. Its competing phases and elements may have used any of our builds. Put on one zero, their energies agreed within 0.13 meV per atom in nine of ten, but about one magnetic run in fifty ended in another state."}, "notes": ["A learned potential took the relaxation's first steps, and DFT finished it. No distortion of lower symmetry was looked for, except any that an order of spins or orbitals brings, so the crystal may be unstable against one.", "The values with spin–orbit coupling rest on a further run, with no atom moved. All the others leave it out.", "The hull is built from a list of measured and predicted phases of these elements, in the same method. Most of those were relaxed by a learned potential and then loosely by DFT, which in a few left the potential's cell as it was.", "In our tests the cohesive energies of 22 transition metals missed by 0.4 eV per atom on average, and a compound carries its elements' errors in proportion.", "The states at the Fermi level are averaged over about 0.1 eV.", "A label such as Ga1 counts that element's sites, in the structure's order.", "The formation energy is relative to double hcp La, ferromagnetic fcc Ni, fcc Pt and α-Ga.", "Our list of phases has no other structure of this formula, so none was compared."], "structure": {"origin_choice": 2, "cell": {"a": 4.348, "c": 9.801}, "sites": [["La", "2c", 0.25, 0.25, 0.2393], ["Ni", "2a", 0.75, 0.25, 0], ["Pt", "2c", 0.25, 0.25, 0.6375], ["Ga", "2b", 0.75, 0.25, 0.5], ["Ga", "2c", 0.25, 0.25, 0.8949]], "relaxed_in": "r²SCAN", "before_relaxation": {"source": "a calculated one from the Open Quantum Materials Database", "space_group": "P4/nmm", "origin_choice": 2, "cell": {"a": 4.381, "c": 9.834}, "sites": [["La", "2c", 0.25, 0.25, 0.2385], ["Ni", "2a", 0.75, 0.25, 0], ["Pt", "2c", 0.25, 0.25, 0.6382], ["Ga", "2b", 0.75, 0.25, 0.5], ["Ga", "2c", 0.25, 0.25, 0.8949]]}}, "values": {"formation_energy_eV_per_atom": -0.84, "energy_above_hull_meV_per_atom": 8, "cohesive_energy_eV_per_atom": 4.83, "band_gap_eV": 0.0, "states_at_fermi_level_per_eV_per_atom": 0.59, "unenhanced_sommerfeld_coefficient_mJ_per_K2_per_mol_of_atoms": 1.38, "density_g_per_cm3": 9.54, "volume_Å3_per_atom": 18.53, "magnetic_order": "none", "formation_energy_with_spin_orbit_eV_per_atom": -0.836, "band_gap_with_spin_orbit_eV": 0.0, "states_at_fermi_level_with_spin_orbit_per_eV_per_atom": 0.56, "dimensions_of_bonding": 3, "is_polar": false, "nearest_neighbours_Å": {"Ni–Ga": 2.41, "Pt–Ga": 2.52, "La–Ni": 3.2}, "neighbours": {"La": "4 Ni at 3.20 Å, 4 Pt at 3.30 Å and 9 Ga (4 at 3.34, 4 at 3.36 and 1 at 3.38 Å)", "Ni": "4 Ga at 2.41 Å, 4 Ni at 3.07 Å and 4 La at 3.20 Å", "Pt": "5 Ga (1 at 2.52 and 4 at 2.56 Å) and 4 La at 3.30 Å", "Ga1": "4 Pt at 2.56 Å, 4 Ga at 3.07 Å and 4 La at 3.36 Å [distorted cuboctahedron]", "Ga2": "4 Ni at 2.41 Å, 1 Pt at 2.52 Å and 5 La (4 at 3.34 and 1 at 3.38 Å)"}, "lowest_mixture_of_other_formulas": [{"formula": "La3Pt4Ga4", "space_group": "Immm", "share_of_atoms": 0.55, "formation_energy_eV_per_atom": -1.119, "structure_is_by_analogy": true}, {"formula": "LaNi2Ga3", "space_group": "Cmcm", "share_of_atoms": 0.281, "formation_energy_eV_per_atom": -0.612, "structure_is_by_analogy": true}, {"formula": "Ni5Ga3", "space_group": "Cmmm", "share_of_atoms": 0.15, "formation_energy_eV_per_atom": -0.359, "structure_is_from": "the Materials Project"}, {"formula": "LaNi4Ga", "space_group": "Cmmm", "share_of_atoms": 0.019, "formation_energy_eV_per_atom": -0.408, "structure_is_by_analogy": true}], "energy_above_that_mixture_meV_per_atom": 8}, "notes_on_the_results": {"notes": ["The relaxed crystal is itself among the listed phases, one from OQMD.", "No lower state came from starting with parallel or opposed spins."]}, "run_times": {"relaxation_and_ground_state": ["The learned potential PET-OMat, first guess at the structure, which DFT may not use (10 atoms): 10 s on 4 vCPUs (Intel Xeon).", "r²SCAN single point, 9 runs (10 atoms): from 7 s (192 k-points, light settings) to 26 s (192 k-points, spin-polarised, light settings) on 4 vCPUs (AMD EPYC), summing to 2.1 min.", "r²SCAN single point, 3 runs (20 atoms, spin-polarised, light settings): from 13 s (98 k-points) to 21 s (96 k-points) on 16 vCPUs (AMD EPYC), summing to 50 s.", "r²SCAN relaxation (10 atoms, 196 k-points, 5 steps): 21 s on 4 vCPUs (AMD EPYC).", "r²SCAN single point with band energies (10 atoms, 256 k-points, bands at 126 k-points): 11 s on 16 vCPUs (AMD EPYC).", "r²SCAN single point with density of states (10 atoms, 147 k-points, 1,176-point k-mesh for the density of states): 18 s on 4 vCPUs (AMD EPYC).", "r²SCAN+SOC single point with density of states (10 atoms, 147 k-points, 1,176-point k-mesh for the density of states): 33 s on 16 vCPUs (AMD EPYC).", "Together these used 37 vCPU-minutes."]}}